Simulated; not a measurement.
{"fragment": "SiH2I", "formula": "SiH2I", "covered_by": "CH2CHCH2*, 4 in the cell, or 3.4 a nm²", "face": "CoSi(100)", "about": "Part of a network of reactions for the thermal atomic layer deposition of CoSi on itself. The slab was cut from the crystal at rev-vdW-DF2's lattice (a = 4.419 Å), and is 7.5 Å thick, with its lowest 50% of atoms held and Co and Si outermost. In rev-vdW-DF2 it had the lowest surface energy, by only 1 to 3%, of 29 endings of 6 low-index faces that aren't polar, each in its smallest cell, at chemical potentials midway between those of the film's equilibria with its two neighbouring solids. In rev-vdW-DF2's tests of this slab with Cl, CO and an adatom, a finer k-mesh than the energies' moved an energy of adsorption by up to 0.008 eV (0.5%), a wider cell (where the site was the same) by 0.005 eV (0.3%), and more held layers by 0.01 eV (0.7%), where the percentages are of those energies' mean size. The clean slab has no moment in rev-vdW-DF2, but r²SCAN+rVV10 has a magnetic state that is 20 meV an atom lower, which isn't used.", "method": "Plane-wave PAW DFT in our DFT code. rev-vdW-DF2 made the structures and vibrations, from starts that learned potentials proposed, and r²SCAN+rVV10, optB88-vdW and RPBE are single points on those structures. optB88-vdW is close kin to rev-vdW-DF2, so their agreement shows little. RPBE has no dispersion, so it binds large fragments too weakly, to the slab and to each other. A star marks what is adsorbed. Energies are electronic, with no zero-point energy unless they say so. PET-MAD ran with D3 dispersion. The slab is Co48Si48, with its lowest 48 atoms held, in a cell of 1.17 nm² by 22.5 Å, with a dipole correction. Its k-mesh is 2×2 shifted for structures and 3×3 for energies, which are extrapolated from a Gaussian smearing of 0.2 eV. Each energy had a search for lower electronic states. rev-vdW-DF2's also tested for a magnet, and the other methods have spin only where it found one. In a bond or a structure the slab's atoms are marked (s) and the layer's (l), and z is from the slab's highest atom under the layer alone. Atoms count as bonded within 1.22 times the sum of their covalent radii plus 0.1 Å, and hollows of different stacking aren't told apart. Wavenumbers are with the slab held still, so by the reduced mass the stretch of a bond to one of its atoms is too low, by up to about half where that atom is much the lighter. The layer is held still too, so the stretch of a heavy atom's bond to one of its light atoms can be several times too low. The layer's copies are spectators, and whatever the equation names is added to them. Every structure has that same count, which stay whole on the slab but are arranged anew, and its energy is taken against the layer alone, as its own search arranged it, which needn't be the lowest way. What is added can squeeze the spectators into the rest of a small cell, which can cost more than on a wide face at this coverage. Only a metal atom that is added, bare or in a complex, may bond to spectators, and not if one of its ligands is their like. Any other bond to one counts as another species, and so as another step. Whether such a layer would form, or last at a process's temperature, isn't tested here.", "the_layer_alone_in_rev-vdW-DF2": {"copies_by_their_bonds": {"C to 1 Co (×2); C to 1 Si": 4}}, "known_errors": ["Against 9 binding energies of H, O and small molecules on Ru, Rh and Ir, derived from measurements, the mean absolute error was 0.33 eV (29% of the mean size) in rev-vdW-DF2, 0.49 (43%) in r²SCAN+rVV10, 0.33 (29%) in optB88-vdW and 0.29 (25%) in RPBE. In rev-vdW-DF2, all of them were too strong. RPBE's error is mostly that of NH₃ and two alkanes, which it binds too weakly or not at all. In rev-vdW-DF2, 7 differences between them of over 0.2 eV (0.61 on average) were 25% off, and 100% had the right sign. So rev-vdW-DF2 missed our pass mark (0.2 eV and 25%, with differences under 50% off and 85% right in sign). Trends between faces are barely tested. No measured case had a halogen, a precursor or a large ligand, or was on Mo or a compound.", "That check is of clean faces. Among spectators only two values were checked, water's binding among O on Ru and CO's barrier to burning among O on Rh (with 0.44 of a layer, against the measured 0.5), and the mean absolute error was 0.18 eV (20% of the mean size) in rev-vdW-DF2, 0.33 (37%) in r²SCAN+rVV10, 0.18 (21%) in optB88-vdW and 0.27 (30%) in RPBE. These are too few for a pass.", "A lower arrangement may exist. A fragment that is no step's reactant has seldom had such a start.", "Of 161 random states and tops on covered faces, a search twice as long from another seed found one lower by over 0.1 eV for 29 (18%), by 1.12 eV at most, and only a higher one for 25. It found one for 1 of the 2 that had none.", "In 14 random cases with no spin in the narrower cells, VASP's r²SCAN+rVV10 gave the saddles' heights over their two ends within 0.008 eV of this program's on average (1.0% of their mean size), and 0.04 eV at worst."], "search": "The learned potential PET-MAD relaxed 68 starts, and then 32 changes to the lowest. Some were set aside, as it broke up (5 starts); it bonded to a spectator (1 start). Another learned potential relaxed the lowest again. DFT relaxed 4 of the proposed structures.", "reaction": "SiH4(g) + HI(g) → SiH2I* + 1.5 H2(g)", "its_energy_eV": {"covered": {"rev-vdW-DF2": -2.16, "r²SCAN+rVV10": -2.52, "optB88-vdW": -1.98, "RPBE": -0.52, "range": "2.00 eV, 111% of their mean size (0.54 eV without RPBE)", "signs": "agree"}, "clean": {"rev-vdW-DF2": -2.73, "r²SCAN+rVV10": -3.03, "optB88-vdW": -2.54, "RPBE": -1.78}}, "rise_from_the_clean_face_eV": {"rev-vdW-DF2": 0.57, "r²SCAN+rVV10": 0.5, "optB88-vdW": 0.56, "RPBE": 1.26, "range": "0.76 eV, 105% of their mean size (0.07 eV without RPBE)", "signs": "agree"}, "in_rev-vdW-DF2": {"bonded": "Si to 2 Co and 2 Si; H to 1 Co; I to 1 Co", "bonded_on_the_clean_face": "Si to 2 Co and 2 Si; H to 1 Co; I to 1 Co and 1 Si", "bonds_to_the_slab_Å": {"Si1–Co(s)": [2.19, 2.25], "Si1–Si(s)": [2.63, 2.88], "H3–Co(s)": [1.55], "I4–Co(s)": [2.71]}, "own_bonds_Å": {"Si1–H2": 1.49, "Si1–H3": 1.79, "Si1–I4": 2.67}, "bader_charge_e": 0.01, "bader_charges_e": {"Si1": 1.36, "H2": -0.63, "H3": -0.35, "I4": -0.38}, "work_function_eV": {"the_layer_alone": 4.07, "with_it": 4.22}, "wavenumbers_cm-1": "54 72 86 228 239 346 461 575 730 873 1768 2158", "to_the_nearest_spectators_Å": ["I4–H(l) 2.83", "I4–H(l) 2.91", "I4–C(l) 3.72"], "structure_Å": "Si1 0.00 0.00 1.11; H2 0.34 0.82 2.31; H3 -1.75 0.32 1.32; I4 0.71 -2.23 2.39; Co(s) 0.76 -0.20 -1.00; Si(s) -0.33 2.05 -0.88; Si(s) -0.92 -1.94 -0.40; Co(s) -1.71 0.24 -0.23; Co(s) 1.23 -2.75 -0.22; H(l) 1.99 -4.74 2.61; H(l) 2.95 -0.42 1.97; C(l) -1.11 -5.41 1.72"}, "run_times": ["a search for a fragment's layers with the learned potential PET-MAD (176 atoms): 5,891 s on 16 vCPUs (AMD EPYC).", "anneals by molecular dynamics, and relaxations with a learned potential, and not DFT (128 atoms): 136 s on one shared H100.", "relaxations with a learned potential, and not DFT, 2 runs (128 to 132 atoms): 1 to 2 s each on one shared H100.", "rev-vdW-DF2 relaxation of a slab in our DFT code, 9 runs (128 to 132 atoms): 71 to 301 s each on 16 vCPUs (AMD EPYC, Intel Xeon).", "rev-vdW-DF2 single point on a slab in our DFT code, with a search for lower electronic states, 4 runs (128 to 132 atoms): 35 to 891 s each on 16 vCPUs (AMD EPYC).", "a search for a fragment's poses with the learned potential PET-MAD (100 atoms): 354 s on 16 vCPUs (AMD EPYC).", "a search for a fragment's poses among spectators with the learned potential PET-MAD (132 atoms): 743 s on 16 vCPUs (Intel Xeon).", "r²SCAN+rVV10 single point on a slab in our DFT code, with a search for lower electronic states, 2 runs (128 to 132 atoms): 389 to 408 s each on 16 vCPUs (Intel Xeon).", "optB88-vdW single point on a slab in our DFT code, with a search for lower electronic states, 2 runs (128 to 132 atoms): 60 to 116 s each on 16 vCPUs (AMD EPYC, Intel Xeon).", "RPBE single point on a slab in our DFT code, with a search for lower electronic states, 2 runs (128 to 132 atoms): 41 to 52 s each on 16 vCPUs (AMD EPYC).", "rev-vdW-DF2 force constants of an adsorbate by finite differences in our DFT code (132 atoms): 481 s on 16 vCPUs (Intel Xeon)."]}